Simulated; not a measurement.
{"formula": "SrAgZnSn2", "space_group": "I-4m2", "property": "plasma frequency and Fermi velocity", "method": {"name": "r²SCAN", "program": "The DFT code and BoltzTraP2 26.3.1", "known_error": "In our tests on 28 metals, its plasma frequencies missed the measured ones by 13% in the median and were mostly too high, most of all in the magnets Fe and FeSn, at 1.7 and 2.6 times the measured."}, "notes": ["BoltzTraP2 interpolated the bands from 153 irreducible k-points. The sums over the Fermi surface are at 300 K, without spin–orbit coupling. The plasma frequency is Drude's, unscreened. All electrons are taken to have one mean free path λ, which isn't calculated. Correlations that make electrons heavier are left out."], "structure": {"cell": {"a": 4.613, "c": 11.805}, "sites": [["Sr", "2a", 0, 0, 0], ["Ag", "2c", 0, 0.5, 0.25], ["Zn", "2d", 0, 0.5, 0.75], ["Sn", "4e", 0, 0, 0.3796]], "relaxed_in": "r²SCAN", "starting_structure": "a calculated one from the Open Quantum Materials Database"}, "values": {"plasma_frequency_eV": 4.54, "rms_fermi_velocity_1e5_m_per_s": 9.48, "resistivity_times_mean_free_path_1e-16_ohm_m2": 23.1, "lowest_plasma_frequency_eV": 3.81, "highest_plasma_frequency_eV": 4.86, "resistivity_times_mean_free_path_along_best_axis_1e-16_ohm_m2": 20.5, "resistivity_times_mean_free_path_along_worst_axis_1e-16_ohm_m2": 30.7}, "ground_state": {"method": "r²SCAN", "program": "dft", "energy_above_hull_meV_per_atom": 5, "magnetic_order": "none"}, "notes_on_the_results": {"notes": ["The plasma frequency is 4.86 eV in the ab plane and 3.81 along c, with a root mean square of 4.54. On their own k-mesh, these sums have 0.22 states per eV and atom at the Fermi level.", "The resistivity times λ is 20.5 × 10⁻¹⁶ Ω m² in the ab plane and 30.7 along c, with a harmonic mean of 23.1."]}, "run_times": {"this_property": ["r²SCAN single point with band energies, 3 runs (5 atoms, 400 k-points): from 19 s (bands at 65 k-points) to 42 s (bands at 320 k-points) on 4 vCPUs (AMD EPYC), summing to 89 s.", "BoltzTraP2, band interpolation and Boltzmann transport, 2 runs (5 atoms, 2 bands): 10 s (65 irreducible k-points) and 10 s (153 irreducible k-points) on 4 vCPUs (AMD EPYC).", "Together these used 7.3 vCPU-minutes."]}}